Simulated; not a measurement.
{"formula": "Ag4Cl6F", "space_group": "C2", "property": "orbital make-up of the electronic states", "method": {"name": "r²SCAN+rVV10, with Löwdin's projections of the states", "program": "our DFT code", "known_error": "In our tests on 61 crystals, our DFT code and VASP agreed within 0.05 eV on a centre and 1 point on a share nine times in ten, but another choice of orbitals often changes a share by 10 to 60% of itself, and typically moves a centre by 0.1 eV, or by 0.3 for an early metal's d and 0.7 for a metal's p."}, "notes": ["Our DFT code projects the states on free atoms' orbitals, made orthogonal by Löwdin's method, and our own script averages over energy, so counts and shares are approximate.", "A shell's centre is the mean energy of the middle 80% of its filled states, over all its element's atoms, and its marks are the means around their 10% and 90% points. Its count includes its share of the bonds, so a formally empty shell has one too.", "What a shell has below the lowest energy that is counted, as in the 2s bands of N, O and F, is left out, so its count can be short.", "Energies are from the Fermi level, and states are counted down to −12 eV. A shell may have gaps between its marks, so its centre is a mean and needn't be a level. Weight in a distant band can pull a mark far out, and the centre too.", "Densities of states are of both spins, and are converged to about 5%, except beside narrow peaks and in dips. Those at the Fermi level are averaged over about 0.1 eV, so beside a steep edge they take in its tail.", "The rest of the states lies in shells that aren't named, such as most elements' outer s, or in no orbital, as between the atoms. Most metals' empty p shells aren't projected on, so their neighbours' counts and shares take in part of that weight."], "caution": "The crystal's structure or ground state is in some doubt; see the notes after the results.", "structure": {"cell": {"a": 11.261, "b": 7.597, "c": 8.087, "beta": 132.21}, "sites": [["Ag", "2a", 0, 0, 0], ["Ag", "2b", 0, 0.583, 0.5], ["Ag", "4c", 0.223, 0.5485, 0.207], ["Cl", "2a", 0, 0.3106, 0], ["Cl", "2b", 0, 0.9504, 0.5], ["Cl", "4c", 0.2144, 0.5704, 0.4982], ["Cl", "4c", 0.2389, 0.5052, 0.9184], ["F", "2a", 0, 0.7228, 0]], "relaxed_in": "r²SCAN+rVV10", "starting_structure": "a calculated one from the Alexandria database"}, "values": {"filled_shells": {"Ag 4d": {"electrons_per_atom": 9.6, "centre_eV": -3.14, "lower_mark_eV": -5.0, "upper_mark_eV": -1.3}, "Cl 3p": {"electrons_per_atom": 5.5, "centre_eV": -2.81, "lower_mark_eV": -5.1, "upper_mark_eV": -0.9}, "F 2p": {"electrons_per_atom": 5.7, "centre_eV": -4.01, "lower_mark_eV": -5.8, "upper_mark_eV": -1.8}}, "states_at_the_fermi_level_per_eV_per_atom": 0.52, "mean_states_per_eV_per_atom_in_ranges_from_the_fermi_level": {"−1.5 to 0 eV": 0.81, "−0.3 to 0 eV": 0.42, "0 to 0.3 eV": 0.54, "0 to 1.5 eV": 0.18}, "shares_at_the_fermi_level_percent": {"Cl 3p": 54, "Ag 4d": 39, "F 2p": 4, "the rest": 4}, "states_at_the_fermi_level_per_eV_per_atom_of_its_element": {"Ag 4d": 0.55, "Cl 3p": 0.52, "F 2p": 0.21}}, "ground_state": {"method": "r²SCAN+rVV10", "program": "our DFT code", "energy_above_hull_meV_per_atom": 56, "magnetic_order": "none"}, "notes_on_the_results": {"notes": ["Within 1.5 eV of the Fermi level the density of states, per eV and atom and averaged over about 0.1 eV, is highest (1.59) at −1.35 eV. Within 1.5 eV of the Fermi level it is lowest (0.000) at the upper end of that range.", "The remaining notes are on the crystal's structure and ground state.", "By the formula's charges, there are holes on its Ag or its anions, which r²SCAN+rVV10 may spread too far. So the real crystal may have moments or a gap, as most other salts with such holes do in our calculations."]}, "run_times": {"this_property": ["Our DFT code, r²SCAN+rVV10 single point with density of states (11 atoms, 7×7×7 k-mesh, 12×12×12 k-mesh for the density of states): 2.8 min on 16 vCPUs (Intel Xeon)."]}}